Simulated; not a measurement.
{"formula": "Cu4Zr7S16", "space_group": "R3m", "property": "point defect", "of": {"defect": "interstitial H"}, "method": {"name": "HSE06 supercell at one k-point, with the atoms held where r²SCAN left them after a search in PBEsol, and corrected for its size", "program": "VASP 6.6.1, with our DFT code for the band gap and the permittivities, and pydefect 0.10.1 for the correction", "known_error": "Hydrogen's levels were 0.09 eV from measured ones on average in eight semiconductors."}, "notes": ["Only its likeliest places were calculated, so a lower one may have been missed. Only the nearest neighbours are listed, so longer bonds may be left out.", "A shallow level's depth isn't the hybrid's own, since the model takes its mass and permittivity from the study in r²SCAN.", "The remaining notes are on the crystal's structure and ground state.", "r²SCAN puts Cu's and Ag's filled d levels too high, so such a compound's gap is typically 0.6 to 1.1 eV too narrow, and can close."], "caution": "Some of these results are doubtful; see the notes after them.", "values": {"host_band_gap_eV": 1.09, "stable_charges": [1, 0], "transition_levels": [{"charges": "+1/0", "above_valence_band_eV": 1.09, "below_conduction_band_eV": 0.0, "kind": "shallow donor"}]}, "structure": {"cell": {"a": 7.424, "c": 35.788}, "sites": [["Cu", "3a", 0, 0, 0], ["Cu", "3a", 0, 0, 0.119], ["Cu", "3a", 0, 0, 0.2866], ["Cu", "3a", 0, 0, 0.6202], ["Zr", "3a", 0, 0, 0.8099], ["Zr", "9b", 0.1616, 0.8384, 0.3891], ["Zr", "9b", 0.1676, 0.8324, 0.8931], ["S", "3a", 0, 0, 0.1845], ["S", "3a", 0, 0, 0.4304], ["S", "3a", 0, 0, 0.6838], ["S", "3a", 0, 0, 0.9341], ["S", "9b", 0.1612, 0.8388, 0.7658], ["S", "9b", 0.1678, 0.8322, 0.2642], ["S", "9b", 0.1694, 0.8306, 0.0176], ["S", "9b", 0.1743, 0.8257, 0.5178]], "relaxed_in": "r²SCAN", "starting_structure": "a guess, made by putting other elements into another crystal's structure, and relaxing or resizing it with learned potentials"}, "ground_state": {"method": "r²SCAN", "program": "our DFT code", "energy_above_hull_meV_per_atom": 0, "magnetic_order": "none"}, "notes_on_the_results": {"notes": ["Charges from +1 to −1 were calculated, in a supercell of 81 atoms whose images lie 12.7 Å apart. There, at one mean-value k-point, away from Γ, VASP relaxed twelve defect structures with PBEsol, and then, with r²SCAN, the best at each charge that the defect held. A relaxation stops, often at its first step in the second functional, once it is predicted to gain under 4 meV more in the first or 8 meV in the second, and that gain is counted. One that runs out of steps may have up to 50 meV left. The size correction (after Kumagai and Oba) uses a static permittivity of 18 to 30 by axis, from our DFT code's perturbation theory with r²SCAN. That functional gives this crystal a direct gap of only 0.46 eV, so the permittivity is a rough one, from a coarse k-mesh that avoids the points of high symmetry.", "VASP then ran HSE06 on two of the defect's structures and on the perfect cell, with the atoms held. Those are the states that were stable in r²SCAN or might become so, and the hybrid hasn't tested any other charge. The valence-band top is the perfect cell's highest level, moved by r²SCAN's step from its k-point to the true top, and the gap of 1.1 eV is HSE06's by our DFT code.", "As the Fermi level rises through the gap, the defect's charge goes from +1 to 0. (+1/0) is shallow: no deeper state of its electron was found, and a hydrogen-like model with a calculated band mass of 0.37 free-electron masses binds it by under 0.01 eV. No negative state was found to be stable in the gap.", "Counting from the valence-band top, the study from r²SCAN's energies, in the same gap, has (+1/0) shallow, under 0.01 eV from the conduction-band bottom by a hydrogen-like model.", "At a charge of +1, it has 1 S at 1.36 Å.", "In HSE06 some of the charge is in a band at a charge of 0, so that state is left out.", "These further numbers aren't settled. A state at a charge of 0 isn't counted, since some of the charge is in a band. If it is counted, then by HSE06's own states, at +1 and 0, (+1/0) lies 0.34 eV inside the conduction band. The energy of so spread an electron depends on the cell. At its one k-point, the perfect crystal's lowest empty level lies 0.43 eV above the conduction-band bottom, and the electron gains up to 0.08 eV by exchange with itself."]}, "run_times": {"this_property": ["Our DFT code, r²SCAN single point (27 atoms, 25 k-points): 12 s on 4 vCPUs (AMD EPYC).", "Our DFT code, HSE06 single point (27 atoms, 32 k-points): 97 s on 32 vCPUs (Intel Xeon).", "Our DFT code, r²SCAN single point with band energies (27 atoms, 32 k-points, bands at 4 k-points): 12 s on 4 vCPUs (AMD EPYC).", "Our DFT code, r²SCAN DFPT permittivity and Born charges with their ground state (27 atoms, 25 k-points): 15 min on 16 vCPUs (AMD EPYC).", "Our DFT code, r²SCAN DFPT Γ-point phonons with their ground state (27 atoms, 25 k-points): 4.1 h on 16 vCPUs (Intel Xeon).", "pydefect, finite-size charge corrections, 13 runs: 2 to 3 s each on 4 vCPUs (AMD EPYC), summing to 28 s.", "Its runs, timed or not, include those on the perfect crystal, and the semilocal search for the defect's structures."]}}